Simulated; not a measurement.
{"material": "Ti(0001) on Hf-ended SrHfO₃(010) (orthorhombic perovskite structure)", "family": "metal films on oxides and halides", "design": {"metal": "Ti(0001)", "substrate": "SrHfO3(010):Hf"}, "interface": "Ti(0001) on Hf-ended SrHfO₃(010) (orthorhombic perovskite structure)", "metal_structure": "hcp", "model": "A clean film on a clean face, at 0 K. It is strained to a common cell with at least six of its atoms to a layer, and never to a smaller one or a multiple of that, even where the two lattices match, so it usually meets the face at many different sites. The work of adhesion is the work to part them, or twice the metal's surface energy if that is less. The contact angle follows from it by the Young–Dupré equation.", "method": "r²SCAN+rVV10 with PAW at 450 eV, in the DFT code. The learned potential PET-MAD searched for the face's reconstruction and the film's placing, and DFT relaxed the lowest that it found, with the ceramic's lower half held and the film's outer layers rigid. There is no dipole correction. Each material's crystal and surface energy, and an insulator's band edges, were calculated once beforehand, and aren't among this design's timed runs.", "check_against_measurements": {"summary": "The work of adhesion was compared with published wetting, mostly read at second hand (Harding 1970, Ogino 1973, Li 1992, Gladkikh 2015, and others). Nearly all is of liquid drops, whose works were divided by 0.78, the median ratio of the liquids' measured tensions to the calculated surface energies. On 46 pairs, changes were 0.73 J/m² off, against 0.84 for predicting none, but changes of substrate alone were no better than predicting none, and Fe, Co and Ni on silica came out about 1 J/m² too low. So the least change is supported only for a change of metal. A single contact angle, fitted to all pairs, does better, at 0.60. Pairs that reacted in the laboratory were left out, though some are allowed here, such as Ti on MgO. The angle was not scored, and the height and the barrier are unchecked. Three pairs that were found later, on Y₂O₃ and BaTiO₃, were missed by 0.4 to 0.6 J/m², and leave those figures nearly as they are. Only 16 of the listed crystals were compared, so the rest are unchecked, as are films of Sb, Bi and compounds.", "properties": {"work of adhesion": {"bar": "missed, with an error in a change of 0.73 J/m² where at most 0.45 was allowed, and 73% of signs right where 80% were needed", "least_change_taken_as_resolved": "0.8 J/m²"}}, "failed": {"a work of adhesion's change between two substrates": "an error in a change of 0.68 J/m², against a bar of 0.45 and 0.60 for predicting no change"}}, "warnings": ["This face's ending names its highest atoms, or an ionic crystal's highest cation, which needn't make up its whole outer plane."], "work_of_adhesion_J_per_m2": 2.3, "work_to_part_J_per_m2": 2.3, "work_to_part_before_sides_relax_J_per_m2": 4.13, "work_to_part_by_PET_MAD_J_per_m2": 1.98, "given_back_as_sides_relax_J_per_m2": {"film": 0.46, "ceramic": 1.37}, "contact_angle_degrees": 92, "metal_surface_energy_J_per_m2": 2.4, "ceramic_surface_energy_mean_of_both_faces_J_per_m2": 1.52, "first_layer_above_highest_ceramic_atom_angstrom": 1.32, "first_layer_to_nearest_ceramic_atom": {"Ti–Sr": {"least_angstrom": 3.74, "mean_angstrom": 4.8, "film_atoms": 14, "film_atoms_near_the_least": 1, "near_means_within_angstrom": 0.35}, "Ti–O": {"least_angstrom": 1.97, "mean_angstrom": 2.61, "film_atoms": 14, "film_atoms_near_the_least": 9, "near_means_within_angstrom": 0.35}, "Ti–Hf": {"least_angstrom": 2.84, "mean_angstrom": 3.0, "film_atoms": 14, "film_atoms_near_the_least": 14, "near_means_within_angstrom": 0.35}}, "in_the_top_angstrom_of_a_cell_of_the_bare_face": "4 O and 2 Hf", "area_angstrom2": 99.8, "film_principal_strains": [0.0212, -0.06], "angle_as_laid_between_film_shortest_in_plane_bond_and_face_shortest_repeat_degrees": 0.0, "k_mesh": [5, 2, 1], "electron_barrier_with_HSE06_edges_eV": 1.64, "ceramic_HSE06_gap_on_its_mesh_eV": 5.88, "barrier_range_over_the_middle_atoms_eV": 1.31, "barrier_definition": "The bulk's HSE06 conduction edge, lined up on the electrostatic potential at the slab's middle atoms, less the slab's r²SCAN+rVV10 Fermi level. The range is the span of those atoms' line-ups. That span is between single sites of a thin, relaxed slab, and isn't the mean's error. In 173 test designs the innermost atoms alone moved the mean by at most about 0.25 eV.", "bulk_HSE06_and_r2SCAN_edges_seconds_on_16_CPUs": 79, "crystals": ["SrHfO₃ is indexed in Pnma, with a = 5.781 Å, b = 8.139 Å, c = 5.754 Å, as DFT relaxed it. It started from the Materials Project's entry mp-3378, which PET-MAD relaxed first."], "structure_relaxed_by_PET_MAD": {"cell_angstrom": [[5.754, 0.0, 0.0], [0.0, 17.343, 0.0], [0.0, 0.0, 26.712]], "elements": ["Sr", "Sr", "Sr", "Sr", "Sr", "Sr", "O", "O", "O", "O", "O", "O", "O", "O", "O", "O", "O", "O", "Hf", "Hf", "Hf", "Hf", "Hf", "Hf", "O", "O", "O", "O", "O", "O", "Sr", "Sr", "Sr", "Sr", "Sr", "Sr", "O", "O", "O", "O", "O", "O", "O", "O", "O", "O", "O", "O", "Hf", "Hf", "Hf", "Hf", "Hf", "Hf", "O", "O", "O", "O", "O", "O", "Ti", "Ti", "Ti", "Ti", "Ti", "Ti", "Ti", "Ti", "Ti", "Ti", "Ti", "Ti", "Ti", "Ti", "Ti", "Ti", "Ti", "Ti", "Ti", "Ti", "Ti", "Ti", "Ti", "Ti", "Ti", "Ti", "Ti", "Ti", "Ti", "Ti", "Ti", "Ti", "Ti", "Ti", "Ti", "Ti", "Ti", "Ti", "Ti", "Ti", "Ti", "Ti", "Ti", "Ti", "Ti", "Ti", "Ti", "Ti", "Ti", "Ti", "Ti", "Ti", "Ti", "Ti", "Ti", "Ti"], "positions_angstrom": [[5.654, 5.559, 5.641], [5.654, 11.34, 5.641], [5.654, 17.121, 5.641], [2.976, 2.668, 5.642], [2.976, 8.449, 5.642], [2.976, 14.23, 5.642], [5.371, 3.041, 5.5], [5.371, 8.822, 5.5], [5.371, 14.603, 5.5], [3.26, 0.15, 5.5], [3.26, 5.931, 5.5], [3.26, 11.712, 5.5], [1.665, 4.096, 7.228], [1.665, 9.878, 7.228], [1.665, 15.659, 7.228], [1.212, 1.206, 7.228], [1.212, 6.987, 7.228], [1.212, 12.768, 7.228], [2.87, 17.318, 7.483], [2.87, 5.756, 7.483], [2.87, 11.537, 7.483], [0.007, 2.865, 7.483], [0.007, 8.646, 7.483], [0.007, 14.427, 7.483], [4.503, 4.524, 7.822], [4.503, 10.305, 7.822], [4.503, 16.086, 7.822], [4.128, 1.633, 7.822], [4.128, 7.414, 7.822], [4.128, 13.195, 7.822], [2.891, 3.108, 9.508], [2.829, 8.7, 9.54], [2.88, 14.642, 9.619], [5.727, 0.248, 9.533], [5.799, 6.002, 9.519], [5.734, 11.649, 9.549], [2.505, 5.779, 9.584], [2.47, 11.426, 9.593], [2.418, 17.205, 9.57], [0.449, 2.775, 9.563], [0.323, 8.634, 9.652], [0.423, 14.168, 9.683], [4.105, 1.644, 11.077], [3.939, 7.606, 11.426], [4.064, 13.25, 11.52], [4.586, 4.553, 11.024], [4.756, 10.488, 11.684], [4.483, 16.115, 11.108], [-0.083, 2.935, 11.548], [0.019, 8.634, 11.814], [-0.118, 14.658, 11.633], [2.906, 0.117, 11.542], [3.032, 5.698, 11.618], [2.972, 11.494, 11.555], [1.041, 1.092, 11.828], [1.193, 6.858, 11.883], [1.573, 12.484, 12.684], [1.82, 3.948, 11.819], [1.923, 9.67, 11.992], [1.783, 15.576, 11.894], [3.566, 18.371, 14.448], [6.516, 18.301, 13.754], [5.079, 20.799, 14.502], [3.619, 23.339, 14.568], [7.808, 20.974, 13.756], [6.59, 23.513, 13.718], [5.553, 25.777, 14.692], [4.596, 28.016, 13.819], [8.664, 25.582, 13.232], [7.449, 27.996, 13.974], [6.327, 30.572, 14.274], [4.892, 33.091, 14.401], [9.22, 30.61, 13.735], [7.651, 33.061, 13.85], [5.255, 17.381, 16.465], [8.084, 17.212, 16.477], [6.95, 19.734, 16.373], [5.81, 22.409, 16.351], [3.984, 19.771, 16.707], [8.571, 22.165, 16.592], [7.494, 24.754, 16.361], [6.176, 27.393, 16.57], [4.452, 24.673, 16.809], [9.052, 27.058, 16.193], [7.849, 29.638, 16.403], [6.464, 32.153, 16.566], [4.851, 29.721, 16.388], [9.295, 32.106, 16.399], [3.715, 18.094, 18.899], [6.592, 18.094, 18.899], [5.359, 20.572, 18.899], [4.126, 23.049, 18.899], [8.236, 20.572, 18.899], [7.003, 23.049, 18.899], [5.77, 25.527, 18.899], [4.537, 28.004, 18.899], [8.646, 25.527, 18.899], [7.414, 28.004, 18.899], [6.181, 30.482, 18.899], [4.948, 32.96, 18.899], [9.058, 30.482, 18.899], [7.824, 32.96, 18.899], [5.085, 17.268, 21.212], [7.962, 17.268, 21.212], [6.728, 19.746, 21.212], [5.496, 22.223, 21.212], [3.852, 19.746, 21.212], [8.372, 22.223, 21.212], [7.14, 24.701, 21.212], [5.907, 27.179, 21.212], [4.263, 24.701, 21.212], [8.783, 27.179, 21.212], [7.55, 29.656, 21.212], [6.318, 32.134, 21.212], [4.674, 29.656, 21.212], [9.194, 32.134, 21.212]]}, "structure_relaxed_by_DFT": {"cell_angstrom": [[5.754, 0.0, 0.0], [0.0, 17.343, 0.0], [0.0, 0.0, 26.712]], "elements": ["Sr", "Sr", "Sr", "Sr", "Sr", "Sr", "O", "O", "O", "O", "O", "O", "O", "O", "O", "O", "O", "O", "Hf", "Hf", "Hf", "Hf", "Hf", "Hf", "O", "O", "O", "O", "O", "O", "Sr", "Sr", "Sr", "Sr", "Sr", "Sr", "O", "O", "O", "O", "O", "O", "O", "O", "O", "O", "O", "O", "Hf", "Hf", "Hf", "Hf", "Hf", "Hf", "O", "O", "O", "O", "O", "O", "Ti", "Ti", "Ti", "Ti", "Ti", "Ti", "Ti", "Ti", "Ti", "Ti", "Ti", "Ti", "Ti", "Ti", "Ti", "Ti", "Ti", "Ti", "Ti", "Ti", "Ti", "Ti", "Ti", "Ti", "Ti", "Ti", "Ti", "Ti", "Ti", "Ti", "Ti", "Ti", "Ti", "Ti", "Ti", "Ti", "Ti", "Ti", "Ti", "Ti", "Ti", "Ti", "Ti", "Ti", "Ti", "Ti", "Ti", "Ti", "Ti", "Ti", "Ti", "Ti", "Ti", "Ti", "Ti", "Ti"], "positions_angstrom": [[5.654, 5.559, 5.641], [5.654, 11.34, 5.641], [5.654, 17.121, 5.641], [2.976, 2.668, 5.642], [2.976, 8.449, 5.642], [2.976, 14.23, 5.642], [5.371, 3.041, 5.5], [5.371, 8.822, 5.5], [5.371, 14.603, 5.5], [3.26, 0.15, 5.5], [3.26, 5.931, 5.5], [3.26, 11.712, 5.5], [1.665, 4.096, 7.228], [1.665, 9.878, 7.228], [1.665, 15.659, 7.228], [1.212, 1.206, 7.228], [1.212, 6.987, 7.228], [1.212, 12.768, 7.228], [2.87, 17.318, 7.483], [2.87, 5.756, 7.483], [2.87, 11.537, 7.483], [0.007, 2.865, 7.483], [0.007, 8.646, 7.483], [0.007, 14.427, 7.483], [4.503, 4.524, 7.822], [4.503, 10.305, 7.822], [4.503, 16.086, 7.822], [4.128, 1.633, 7.822], [4.128, 7.414, 7.822], [4.128, 13.195, 7.822], [2.884, 3.108, 9.497], [2.83, 8.679, 9.543], [2.867, 14.641, 9.595], [5.732, 0.279, 9.499], [5.785, 6.014, 9.524], [5.731, 11.634, 9.543], [2.473, 5.81, 9.564], [2.488, 11.434, 9.593], [2.38, 17.199, 9.53], [0.47, 2.785, 9.531], [0.338, 8.671, 9.634], [0.418, 14.142, 9.682], [4.122, 1.63, 11.0], [4.001, 7.568, 11.358], [4.034, 13.256, 11.533], [4.555, 4.523, 10.928], [4.77, 10.481, 11.648], [4.462, 16.114, 10.954], [-0.097, 2.935, 11.528], [0.028, 8.616, 11.815], [-0.146, 14.717, 11.605], [2.929, 0.117, 11.486], [3.046, 5.663, 11.594], [2.987, 11.454, 11.542], [1.096, 1.121, 11.783], [1.24, 6.878, 11.908], [1.557, 12.363, 12.705], [1.786, 3.964, 11.779], [1.989, 9.638, 11.967], [1.757, 15.593, 11.849], [3.642, 18.255, 14.393], [6.61, 18.333, 13.73], [5.139, 20.661, 14.435], [3.71, 23.16, 14.473], [7.774, 20.91, 13.724], [6.684, 23.473, 13.739], [5.518, 25.744, 14.635], [4.611, 27.978, 13.86], [8.759, 25.478, 13.235], [7.47, 27.894, 13.972], [6.363, 30.593, 14.223], [4.935, 33.001, 14.416], [9.181, 30.651, 13.67], [7.672, 33.064, 13.824], [5.349, 17.419, 16.395], [8.108, 17.2, 16.437], [6.959, 19.715, 16.341], [5.856, 22.379, 16.33], [3.974, 19.792, 16.619], [8.577, 22.208, 16.597], [7.551, 24.756, 16.222], [6.169, 27.366, 16.502], [4.447, 24.647, 16.679], [9.038, 27.092, 16.271], [7.876, 29.601, 16.338], [6.498, 32.137, 16.5], [4.832, 29.716, 16.295], [9.243, 32.032, 16.362], [3.687, 18.097, 18.842], [6.564, 18.097, 18.842], [5.331, 20.575, 18.842], [4.098, 23.052, 18.842], [8.208, 20.575, 18.842], [6.975, 23.052, 18.842], [5.742, 25.53, 18.842], [4.509, 28.007, 18.842], [8.619, 25.53, 18.842], [7.386, 28.007, 18.842], [6.153, 30.485, 18.842], [4.92, 32.963, 18.842], [9.03, 30.485, 18.842], [7.797, 32.963, 18.842], [5.057, 17.271, 21.155], [7.934, 17.271, 21.155], [6.701, 19.749, 21.155], [5.468, 22.226, 21.155], [3.824, 19.749, 21.155], [8.345, 22.226, 21.155], [7.112, 24.704, 21.155], [5.879, 27.182, 21.155], [4.235, 24.704, 21.155], [8.756, 27.182, 21.155], [7.523, 29.659, 21.155], [6.29, 32.137, 21.155], [4.646, 29.659, 21.155], [9.167, 32.137, 21.155]]}, "notes_on_the_results": {"warnings": ["The ceramic's top, from which the height is taken, is at its highest O, and 0.92 Å above the bare face's. Of the atoms in its outer 1 Å, 5 of 12 O have risen by 0.13 to 0.92 Å, 2 of 6 Hf have risen by 0.11 to 0.32 Å and 3 of 12 O have sunk by 0.32 to 0.39 Å. The rest have kept their heights within 0.1 Å."]}, "run_times": ["search of a film's placings with PET-MAD (116 atoms): 156 s on 16 vCPUs (Intel Xeon).", "r²SCAN+rVV10 relaxation of a slab, 5 runs (56 to 116 atoms): 73 to 1,213 s each on 16 vCPUs (AMD EPYC).", "r²SCAN+rVV10 levels of a slab (116 atoms): 117 s on 16 vCPUs (AMD EPYC)."]}